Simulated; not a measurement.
{"formula": "Ba3MnGe2O8", "space_group": "P-3m1", "property": "electric field gradients and quadrupole couplings", "method": {"name": "r²SCAN+U (U = 1.7 eV on Mn)", "program": "dft", "known_error": "In our tests on 74 crystals, none a known magnet or with a U, 83 quadrupole couplings lay typically 10% from the measured ones, but small ones can be far off, and in four salts with nearly degenerate d orbitals Fe's Mössbauer splittings were mostly 1.6 to 3 times too large."}, "notes": ["The gradients are for atoms at rest. Vzz is the tensor's principal value of largest size. A coupling is the size of eQVzz/h, for the isotope's tabulated quadrupole moment Q (Stone, IAEA, INDC(NDS)-0833, 2021). A site's number counts its element's sites in the structure's order.", "The gradients are those of the magnetic state, whose order, uneven filling of the orbitals or slight distortion can give a site a gradient or an asymmetry that the structure's symmetry forbids. Where it makes a site's atoms differ, the largest is given. An NQR line leaves out the hyperfine field of that order, which would split it.", "The remaining notes are on the crystal's structure and ground state.", "In our tests on oxides of divalent Mn or Ni, the gap in r²SCAN with a U was mostly too narrow, by up to 1.8 eV.", "r²SCAN+U can choose the wrong magnetic order, or give one to a crystal that really has none."], "structure": {"cell": {"a": 5.784, "c": 7.429}, "sites": [["Ba", "1a", 0, 0, 0], ["Ba", "2d", "1/3", "2/3", 0.3419], ["Mn", "1b", 0, 0, 0.5], ["Ge", "2d", "1/3", "2/3", 0.779], ["O", "2d", "1/3", "2/3", 0.0103], ["O", "6i", 0.1707, 0.8293, 0.6846]], "relaxed_in": "r²SCAN+U (U = 1.7 eV on Mn)", "starting_structure": "a calculated one from the Alexandria database"}, "values": {"sites": {"Ba1": {"Vzz_1e21_V_per_m2": -13.9, "asymmetry": 0.0, "isotope": "137Ba", "quadrupole_coupling_size_MHz": 79.6, "highest_NQR_line_MHz": 39.8}, "Ba2": {"Vzz_1e21_V_per_m2": -3.25, "asymmetry": 0.0, "isotope": "137Ba", "quadrupole_coupling_size_MHz": 18.6, "highest_NQR_line_MHz": 9.28}, "Mn": {"Vzz_1e21_V_per_m2": -1.52, "asymmetry": 0.0, "Vzz_axis": "along c", "isotope": "55Mn", "quadrupole_coupling_size_MHz": 12.2, "highest_NQR_line_MHz": 3.65}, "Ge": {"Vzz_1e21_V_per_m2": -6.82, "asymmetry": 0.01, "isotope": "73Ge", "quadrupole_coupling_size_MHz": 32.3, "highest_NQR_line_MHz": 5.39}, "O1": {"Vzz_1e21_V_per_m2": 8.39, "asymmetry": 0.0, "isotope": "17O", "quadrupole_coupling_size_MHz": 5.19, "highest_NQR_line_MHz": 1.56}, "O2": {"Vzz_1e21_V_per_m2": 8.73, "asymmetry": 0.03, "isotope": "17O", "quadrupole_coupling_size_MHz": 5.4, "highest_NQR_line_MHz": 1.62}}}, "ground_state": {"method": "r²SCAN+U", "program": "dft", "energy_above_hull_meV_per_atom": 4, "magnetic_order": "antiferromagnetic"}, "notes_on_the_results": {"notes": ["By Löwdin's projections, Mn's d orbitals hold 5.21 electrons, and dxy + dx²−y² − (dxz + dyz)/2 − dz² is 0.00, with z along the axis of Vzz. These counts move charge from anions to cations, so they compare only between sites with like neighbours, and to about 0.03 electron. A positive imbalance makes Vzz more positive, but uneven p orbitals, which aren't counted, often outweigh it."]}, "run_times": {"this_property": ["r²SCAN+U single point with electric field gradients (28 atoms, 144 k-points, spin-polarised): 58 s on 16 vCPUs (AMD EPYC).", "r²SCAN+U single point (28 atoms, 144 k-points, spin-polarised): 69 s on 16 vCPUs (AMD EPYC).", "Together these used 34 vCPU-minutes."]}}